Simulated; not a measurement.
{"title": "The residual resistivity of Nb3Al (A15) with vacancies on sites of Al, 6.2 for each 100 of all its sites, which is 25% of its Al sites", "composition, at.%": {"Al": 20.0, "Nb": 80.0}, "the perfect crystal": "Nb3Al (A15), Pm-3n (223)", "series": ["The residual resistivity of Nb3Al (A15) with vacancies on sites of Al", "The residual resistivity of Nb3Al (A15) with defects, about 6 for each 100 of all the crystal's sites", "The residual resistivity of aluminides with vacancies on sites of Al, about 6 for each 100 of all the crystal's sites"], "method": "The Kubo–Greenwood formula, summed by our own script on the levels and velocities of plane-wave PAW DFT in VASP 6.6.1, in r²SCAN, PBEsol and LDA, all on structures that PBEsol relaxed at 400 eV on 2×2×2 k-points. Each method has one self-consistent run on each cell, on 8 other inequivalent k-points, at 400 eV, with a Gaussian smearing of 0.1 eV and the PBE PAW datasets Al and Nb_pv. The runs have no spin, and no moments were tried. A periodic cell conducts perfectly by itself, so each one's conductivity, as a mean over directions, was summed with an added scattering rate η of 0.1 to 0.5 eV (a Lorentzian's half width), and fitted to 1/(ρ + aη) + cη. The result is the cells' mean ρ, and the extrapolation is our own. The atoms are at rest, so it leaves out phonons, as well as grain boundaries, surfaces, spin–orbit coupling and localisation beyond the cell.", "structures found by": "Three supercells of different shapes each had 48 Al and 144 Nb sites. In each, 12 random Al atoms were taken out. Each cell was shaken and relaxed on the learned potential PET-MAD, and PBEsol then relaxed its atoms and its cell. The disorder is frozen in, and wasn't annealed. We didn't calculate whether the crystal would hold so much, or would hold it in this form, so a real film may instead have other defects, clusters or a second phase.", "our tests": "We compared about 680 of our results with about 3 defects for each 100 sites, in PBEsol, with the dilute limit by another method and program, which they needn't match exactly. In hosts with ample carriers, about 530 defects with no spin gave a median of 0.99 times that limit, with four fifths between 0.78 and 1.22 times, and all between 0.3 and 2.5. Another 70 weak scatterers, whose limit is under 5 µΩ·cm, gave 0.8 to 2.3 times, and 34 that were run with spin 0.2 to 1.9. In semimetals and other hosts with few carriers, 46 gave 0.1 to 3.3 times. That leaves out the cases that we call unresolved and ten whose guests lay in another place, and no larger amount was compared. The functionals share these errors, so their spread is no bound on them.", "lab check": "This method narrowly passed its lab check on crystals. r²SCAN (or PBEsol, for three with moments) was off by a factor of 1.32 on average, where our limit for passing is 1.35, against the measured residual resistivities of 21 crystals with 2 to 26% of vacancies or solutes. It gave 0.6 to 1.3 times the measured value, but 3.5 times for one nitride whose perfect crystal is unstable. It put in the right order all ten pairs that differ only in amount, and whose measured values differ by over 20%. None had interstitials or exchanged atoms, and none was of NiAl, TiN, Ru, Mo, Rh or Ir.", "doubts": ["Some of these results are doubtful; see the notes after them."], "results": {"r²SCAN": {"the residual resistivity, in µΩ·cm": 85.5, "the same from each cell alone, µΩ·cm": [88.2, 91.8, 76.6], "the same from η of 0.2 to 0.6 eV, µΩ·cm": 86.2, "the same for the perfect crystal, which should give zero, µΩ·cm": 9.8, "states at the Fermi level, per eV and atom": 1.0, "the perfect crystal's states there": 1.6}, "PBEsol": {"the residual resistivity, in µΩ·cm": 81.8, "the same from each cell alone, µΩ·cm": [84.3, 88.4, 72.7], "the same from η of 0.2 to 0.6 eV, µΩ·cm": 82.5, "the same for the perfect crystal, which should give zero, µΩ·cm": 10.4, "states at the Fermi level, per eV and atom": 1.1, "the perfect crystal's states there": 1.7}, "LDA": {"the residual resistivity, in µΩ·cm": 80.8, "the same from each cell alone, µΩ·cm": [83.2, 87.4, 71.7], "the same from η of 0.2 to 0.6 eV, µΩ·cm": 81.4, "the same for the perfect crystal, which should give zero, µΩ·cm": 10.6, "states at the Fermi level, per eV and atom": 1.1, "the perfect crystal's states there": 1.7}}, "the methods' range, as % of their mean": 6, "the resistivity over the number of defects for each 100 of all the sites, µΩ·cm": {"r²SCAN": 14, "PBEsol": 13, "LDA": 13}, "the relaxed cells, in PBEsol": {"density, g/cm³": 7.43, "the perfect crystal's density, g/cm³": 7.37, "swelling over the perfect crystal with as many sites, % by volume (unsure by 0.5 points or more)": -3.0, "the largest principal strain of any cell against the perfect crystal, at equal volumes, % (unsure by up to 2 points)": 2.5, "rms move of the atoms from their sites, Å": 0.42, "shortest and typical distance from an atom of the first element to the nearest of the second, Å": {"Al–Al": [4.12, 4.35], "Al–Nb": [2.67, 2.8], "Nb–Nb": [2.41, 2.56]}}, "the first cell": {"vectors, Å": [[-0.167, -10.295, -10.072], [0.216, -10.293, 10.067], [-15.376, 0.036, -0.287]], "atoms, Å": [["Al", -10.18, -15.44, -0.21], ["Al", -7.55, -12.94, 2.31], ["Al", -10.32, -10.32, -5.28], ["Al", -7.78, -7.75, -2.73], ["Al", -10.25, -10.32, -0.2], ["Al", -7.78, -7.71, 2.21], ["Al", -9.97, -10.41, 4.9], ["Al", -10.37, -5.22, -5.25], ["Al", -10.43, -5.22, -0.16], ["Al", -7.58, -2.68, 2.1], ["Al", -9.86, -5.2, 4.8], ["Al", -7.56, -12.87, -2.82], ["Al", -7.62, -18.03, 2.22], ["Al", -5.06, -15.4, -0.22], ["Al", -2.46, -12.89, 2.49], ["Al", -5.21, -10.35, -5.3], ["Al", -2.67, -7.67, -2.43], ["Al", -5.11, -10.36, -0.23], ["Al", -4.89, -10.2, 4.91], ["Al", -2.27, -7.63, 7.34], ["Al", -5.22, -5.17, -5.16], ["Al", -2.81, -2.51, -2.36], ["Al", -2.49, -17.92, 2.43], ["Al", -15.32, -15.42, -0.36], ["Al", -12.73, -12.94, 2.31], ["Al", -12.95, -7.71, -2.63], ["Al", 0.0, -10.33, 0.13], ["Al", -15.18, -10.36, 4.82], ["Al", -12.82, -18.06, -2.67], ["Al", -0.15, -5.17, -4.92], ["Al", -13.05, -2.6, -2.64], ["Al", -0.26, -5.15, 0.41], ["Al", -13.09, -12.97, -7.63], ["Al", -12.66, -12.88, -2.7], ["Al", -0.2, -10.3, -10.03], ["Al", -12.99, -7.76, -7.76], ["Nb", -8.86, -15.49, 2.27], ["Nb", -6.29, -15.46, 2.38], ["Nb", -10.21, -12.9, 1.06], ["Nb", -10.07, -12.95, 3.58], ["Nb", -7.64, -11.6, -0.21], ["Nb", -7.59, -14.18, -0.25], ["Nb", -8.97, -10.34, -2.75], ["Nb", -6.41, -10.28, -2.77], ["Nb", -10.38, -7.74, -3.95], ["Nb", -10.36, -7.72, -1.4], ["Nb", -7.76, -6.42, -5.27], ["Nb", -7.78, -9.06, -5.3], ["Nb", -8.89, -10.35, 2.26], ["Nb", -6.31, -10.33, 2.39], ["Nb", -10.32, -7.75, 1.14], ["Nb", -10.14, -7.79, 3.68], ["Nb", -7.67, -6.28, -0.19], ["Nb", -7.72, -9.01, -0.23], ["Nb", -8.37, -11.36, 7.19], ["Nb", -6.43, -9.57, 7.24], ["Nb", -9.3, -8.01, 6.33], ["Nb", -10.31, -17.92, -1.5], ["Nb", -7.17, -6.38, 4.58], ["Nb", -7.39, -8.94, 4.64], ["Nb", -9.12, -5.26, -2.73], ["Nb", -6.53, -5.15, -2.73], ["Nb", -10.3, -13.02, 6.13], ["Nb", -10.59, -2.57, -1.39], ["Nb", -7.39, -11.56, 4.73], ["Nb", -7.6, -14.09, 5.04], ["Nb", -8.85, -5.17, 2.2], ["Nb", -5.84, -5.2, 1.91], ["Nb", -10.26, -2.73, 1.11], ["Nb", -10.38, -12.91, -6.56], ["Nb", -7.62, -1.28, -0.3], ["Nb", -8.04, -3.73, -0.64], ["Nb", -8.82, -15.39, -2.75], ["Nb", -6.29, -15.48, -2.89], ["Nb", -10.12, -12.9, -4.02], ["Nb", -10.12, -12.9, -1.49], ["Nb", -7.74, -11.61, -5.4], ["Nb", -7.49, -14.19, -5.46], ["Nb", -9.13, -10.34, -7.88], ["Nb", -6.58, -10.28, -7.86], ["Nb", -10.23, -18.04, 1.0], ["Nb", -10.38, -7.77, -6.53], ["Nb", -7.59, -16.78, -0.37], ["Nb", -7.9, -19.38, -0.34], ["Nb", -3.78, -15.4, 2.36], ["Nb", -1.21, -15.43, 2.56], ["Nb", -4.99, -12.87, 1.12], ["Nb", -4.98, -12.86, 3.84], ["Nb", -2.51, -11.61, -0.17], ["Nb", -2.46, -14.12, -0.22], ["Nb", -3.83, -10.33, -2.74], ["Nb", -1.32, -10.12, -2.32], ["Nb", -5.17, -7.75, -3.9], ["Nb", -5.26, -7.67, -1.34], ["Nb", -2.67, -6.45, -5.01], ["Nb", -2.64, -9.22, -5.08], ["Nb", -3.76, -10.46, 2.35], ["Nb", -1.25, -10.29, 2.62], ["Nb", -5.29, -7.98, 1.19], ["Nb", -3.88, -7.37, 3.15], ["Nb", -2.9, -6.4, 0.25], ["Nb", -2.62, -8.93, 0.17], ["Nb", -3.68, -10.15, 7.35], ["Nb", -1.1, -10.26, 7.54], ["Nb", -4.64, -7.49, 5.82], ["Nb", -5.02, -17.93, -1.57], ["Nb", -1.82, -5.96, 4.84], ["Nb", -2.25, -8.89, 4.87], ["Nb", -4.04, -5.16, -2.47], ["Nb", -1.46, -5.1, -2.33], ["Nb", -5.37, -12.56, 6.85], ["Nb", -4.94, -10.51, 9.73], ["Nb", -2.45, -11.6, 5.11], ["Nb", -2.5, -14.14, 5.13], ["Nb", -4.53, -4.89, 4.49], ["Nb", -2.18, -4.64, 2.63], ["Nb", -5.36, -3.4, -0.46], ["Nb", -5.01, -12.86, -7.42], ["Nb", -2.57, -1.36, 0.37], ["Nb", -2.76, -3.87, 0.15], ["Nb", -3.73, -15.36, -2.76], ["Nb", -1.15, -15.44, -2.64], ["Nb", -5.05, -12.88, -4.21], ["Nb", -5.01, -12.88, -1.54], ["Nb", -2.78, -12.23, -6.02], ["Nb", -2.38, -12.83, -3.09], ["Nb", -4.0, -10.08, -7.75], ["Nb", -1.45, -10.16, -7.54], ["Nb", -5.08, -18.03, 0.99], ["Nb", -5.27, -7.77, -6.46], ["Nb", -2.53, -16.71, -0.18], ["Nb", -2.49, -19.32, -0.15], ["Nb", -14.06, -15.48, 2.21], ["Nb", -11.47, -15.5, 2.32], ["Nb", -15.3, -12.88, 0.91], ["Nb", 0.05, -12.92, 3.82], ["Nb", -12.82, -11.6, -0.21], ["Nb", -12.78, -14.17, -0.28], ["Nb", -14.13, -10.24, -2.65], ["Nb", -11.57, -10.24, -2.7], ["Nb", -0.12, -7.77, -3.65], ["Nb", -0.18, -7.68, -0.92], ["Nb", -12.99, -6.47, -5.21], ["Nb", -12.92, -9.06, -5.24], ["Nb", -14.03, -10.41, 2.32], ["Nb", -11.47, -10.32, 2.4], ["Nb", -0.67, -7.43, 2.16], ["Nb", -13.08, -7.76, 2.59], ["Nb", -13.12, -6.46, 0.09], ["Nb", -12.84, -9.0, -0.1], ["Nb", -13.92, -10.33, 7.33], ["Nb", -11.23, -10.32, 7.45], ["Nb", -15.11, -7.58, 5.3], ["Nb", 0.01, -18.0, -1.43], ["Nb", -12.3, -6.52, 4.98], ["Nb", -12.43, -9.12, 5.01], ["Nb", -14.32, -5.2, -2.54], ["Nb", -11.73, -5.15, -2.67], ["Nb", 0.06, -12.92, 6.44], ["Nb", -0.19, -2.61, -1.01], ["Nb", -12.66, -11.63, 4.84], ["Nb", -12.73, -14.21, 4.89], ["Nb", -14.51, -5.19, 2.92], ["Nb", -11.6, -5.23, 2.42], ["Nb", -0.25, -2.6, 1.79], ["Nb", -0.16, -13.42, -5.41], ["Nb", -13.0, -1.37, -0.07], ["Nb", -13.03, -3.91, -0.05], ["Nb", -14.07, -15.48, -3.08], ["Nb", -11.43, -15.5, -2.74], ["Nb", -0.23, -10.62, -4.84], ["Nb", -15.37, -12.84, -1.9], ["Nb", -12.86, -11.6, -5.16], ["Nb", -12.68, -14.23, -5.19], ["Nb", -14.29, -10.34, -7.68], ["Nb", -11.72, -10.36, -7.77], ["Nb", -15.31, -18.02, 0.94], ["Nb", -0.18, -7.76, -6.2], ["Nb", -12.81, -16.75, -0.24], ["Nb", -12.77, -19.39, -0.23]]}, "notes_on_the_results": {"doubts": ["The perfect crystal should give zero, but gives 9.8 µΩ·cm in r²SCAN, 10 µΩ·cm in PBEsol and 11 µΩ·cm in LDA, as the fit can take low transitions between a crystal's own bands for scattering. But these cells' spectrum in PBEsol is flat on average up to 0.3 eV, and each method's value is within 10% of what its lowest 0.05 eV gives with no fit, so the fit probably doesn't err so here.", "In our other runs this crystal has imaginary harmonic phonons in PBEsol, though those hadn't converged with their meshes, and the perfect supercell's atoms moved little here. ", "In the relaxation up to 12% of a cell's atoms on sites moved by over 0.6 Å, so the lattice has partly rebuilt itself, and the name says only how it began.", "A relaxation stopped early, with forces of up to 0.78 eV/Å and pressures of up to 0.5 GPa."]}, "run_times": ["relaxations with the learned potential PET-MAD, and not DFT, 4 runs (180 to 192 atoms): 37 to 87 s each on 4 vCPUs (AMD EPYC).", "PBEsol relaxation, in VASP, 12 runs (180 to 192 atoms): 1,041 to 15,279 s each on 32 vCPUs (AMD EPYC, Intel Xeon).", "r²SCAN single point with optical matrix elements, in VASP, 6 runs (180 to 192 atoms): 2,862 to 6,162 s each on 32 vCPUs (AMD EPYC).", "PBEsol single point with optical matrix elements, in VASP, 6 runs (180 to 192 atoms): 2,326 to 9,160 s each on 32 vCPUs (AMD EPYC, Intel Xeon).", "LDA single point with optical matrix elements, in VASP, 6 runs (180 to 192 atoms): 2,219 to 4,657 s each on 32 vCPUs (AMD EPYC, Intel Xeon)."]}